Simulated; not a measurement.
{"formula": "Sr4BiSbO", "space_group": "I4mm", "property": "lattice thermal conductivity", "of": {"temperature_K": 300}, "method": {"name": "the phonons' Boltzmann equation with three-phonon, four-phonon and isotope scattering, and wave-like tunnelling between branches, on forces from r²SCAN+rVV10", "program": "The DFT code, phono3py 4.13 and FourPhonon 1.3, with our own scripts for the force constants", "known_error": "In our test of r²SCAN near 300 K on 44 crystals that are bonded in three dimensions, it lay typically 13% above single crystals' measured values and 50% above polycrystals', and one in ten was off by a factor of 2."}, "notes": ["Bi and Sb are ordered here on sites with like surroundings, over which a real sample may mix them at random. The conductivity is the ordered model's. Scattering by disorder is left out, so the disordered alloy's may be several times lower, above all where it mixes unlike masses.", "The conductivity is a mean over directions, for the perfect lattice as it is at 0 K, whether or not that survives to this temperature.", "The force constants were fitted to the forces in 148 randomly displaced supercells, with Born charges found by perturbation theory with r²SCAN.", "The strongest bonds set the cubic forces' share, which says little of a loosely held atom.", "The carriers' medians are weighted by the heat that each mode carries, and that of the free path needn't be the product of the other two. These medians follow whichever modes still carry the heat, so more scattering can raise them.", "The carriers' speed along a direction is only its part that way, and the figures that name no direction are of the mean.", "Branches are counted from the lowest at each wavevector.", "The phonons' mesh has 1,350 wavevectors, and a listed mode's share of the heat is that of all its equivalent wavevectors together. The modes nearest Γ also stand for the longer waves that the mesh misses, so their shares, and those of the lowest frequencies, depend on the mesh.", "Tunnelling between branches is in the conductivity, and is left out of the shares of the heat and of the medians.", "An element's sites are numbered in the order in which the structure lists them.", "Wavevectors q are in the reciprocal axes of the conventional cell.", "The vibrations are calculated without spin–orbit coupling, which can shift them with such heavy atoms.", "The remaining notes are on the crystal's structure and ground state.", "Without spin–orbit coupling, the gap in r²SCAN+rVV10 of a compound of Pb, Bi or Po can be far wider than the real one, as it is in PbTe and Bi₂Te₃.", "With spin–orbit coupling a gap in r²SCAN+rVV10 is usually too narrow, so it needn't be nearer the real one than the gap without."], "structure": {"cell": {"a": 4.967, "c": 17.503}, "sites": [["Sr", "2a", 0, 0, 0], ["Sr", "2a", 0, 0, 0.3391], ["Sr", "4b", 0, 0.5, 0.1612], ["Bi", "2a", 0, 0, 0.8021], ["Sb", "2a", 0, 0, 0.5263], ["O", "2a", 0, 0, 0.1493]], "relaxed_in": "r²SCAN+rVV10", "starting_structure": "a calculated one, made by putting other elements into a structure from the Materials Project or the Crystallography Open Database and relaxing it with the learned potential PET-OMat"}, "values": {"conductivity_W_per_m_K": 2.1, "conductivity_by_axis_W_per_m_K": {"a": 2.5, "b": 2.5, "c": 1.2}, "isotopically_pure_conductivity_W_per_m_K": 2.1, "conductivity_in_100_nm_grains_W_per_m_K": 1.5, "conductivity_by_axis_within_one_100_nm_grain_W_per_m_K": {"a": 1.8, "b": 1.8, "c": 0.75}, "frequency_below_which_heat_is_carried_in_100_nm_grains_cm-1": {"50%": 50, "90%": 201}, "percent_of_heat_by_the_lowest_three_branches_in_100_nm_grains": 59, "lattice_thermal_diffusivity_mm2_per_s": 1.6, "isochoric_heat_capacity_MJ_per_m3_K": 1.29, "heat_carriers": {"median_free_path_nm": 25, "median_speed_km_per_s": 2.0, "median_lifetime_ps": 13, "percent_of_heat_capacity_that_carries_half_the_heat": 1.1}, "heat_carriers_along_the_best_direction": {"median_speed_km_per_s": 1.6, "median_lifetime_ps": 11, "percent_of_heat_capacity_that_carries_half_the_heat": 1.0}, "heat_carriers_along_the_worst_direction": {"median_speed_km_per_s": 1.7, "median_lifetime_ps": 31, "percent_of_heat_capacity_that_carries_half_the_heat": 0.15}, "frequency_below_which_heat_is_carried_cm-1": {"50%": 39, "90%": 155}, "percent_of_heat_by_frequency_cm-1": {"0 to 50": 63, "50 to 100": 16, "100 to 150": 10, "150 to 200": 3, "200 to 250": 1, "250 to 300": 0, "300 to 350": 4, "over 350": 2}, "percent_of_heat_by_branch": {"1": 22, "2": 25, "3": 24, "4": 2, "5": 2, "6": 1, "7 to 21": 25}, "modes_that_carry_the_most_heat": [{"branch": 1, "at": "q = (1/15, 0, 0)", "equivalent_wavevectors": 4, "frequency_cm-1": 10, "speed_km_per_s": 2.2, "lifetime_ps": 200, "percent_of_heat": 4.2}, {"branch": 3, "at": "q = (1/15, 0, 0)", "equivalent_wavevectors": 4, "frequency_cm-1": 18, "speed_km_per_s": 3.9, "lifetime_ps": 61, "percent_of_heat": 4.2}, {"branch": 3, "at": "q = (1/15, 0, 1/3)", "equivalent_wavevectors": 8, "frequency_cm-1": 28, "speed_km_per_s": 3.4, "lifetime_ps": 33, "percent_of_heat": 4.0}, {"branch": 3, "at": "q = (1/15, 1/15, 1/3)", "equivalent_wavevectors": 8, "frequency_cm-1": 32, "speed_km_per_s": 3.4, "lifetime_ps": 24, "percent_of_heat": 2.4}, {"branch": 3, "at": "q = (2/15, 1/15, 1/3)", "equivalent_wavevectors": 16, "frequency_cm-1": 43, "speed_km_per_s": 3.1, "lifetime_ps": 16, "percent_of_heat": 2.2}, {"branch": 2, "at": "q = (1/15, 0, 1/3)", "equivalent_wavevectors": 8, "frequency_cm-1": 18, "speed_km_per_s": 2.2, "lifetime_ps": 43, "percent_of_heat": 2.2}, {"branch": 2, "at": "q = (1/15, 1/15, 1/3)", "equivalent_wavevectors": 8, "frequency_cm-1": 20, "speed_km_per_s": 2.2, "lifetime_ps": 45, "percent_of_heat": 2.0}, {"branch": 1, "at": "q = (1/15, 1/15, 0)", "equivalent_wavevectors": 4, "frequency_cm-1": 14, "speed_km_per_s": 2.1, "lifetime_ps": 97, "percent_of_heat": 1.8}], "heat_capacity_weighted_anharmonic_linewidth_percent_of_frequency": 3.5, "cubic_forces_at_classical_thermal_displacements_percent_of_harmonic": 17, "four_phonon_percent_of_heat_carrying_phonons_scattering": 11, "tunnelling_percent_of_conductivity": 5}, "ground_state": {"method": "r²SCAN+rVV10", "program": "dft", "energy_above_hull_meV_per_atom": 0, "magnetic_order": "none"}, "notes_on_the_results": {"notes": ["The conductivity would be 15% higher without four-phonon scattering, and 2% lower in the relaxation-time approximation.", "Our own correction for the longest sound waves, which phono3py's mesh samples poorly, gives 11% of the conductivity.", "The grains' walls are taken to scatter every phonon. The conductivity in grains includes 0.11 W/(m K) of tunnelling, which was calculated again with the walls' scattering added to the modes' widths. The values by axis within one grain include tunnelling.", "Tunnelling isn't calculated again for the mean values without four-phonon scattering and with one isotope of each element, but is held at 0.11 W/(m K).", "By the fitted force constants, the lowest optical mode at Γ is 61 cm⁻¹, moving the atoms mostly perpendicular to c, with 46% of its kinetic energy on Bi, 29% on Sr (15% on Sr1) and 24% on Sb; and the lowest mode of the waves that double the cell, at the zone-boundary point q = (0, 0, 1), is 30 cm⁻¹, moving the atoms mostly perpendicular to c, with 44% of its kinetic energy on Sr (28% on Sr3), 37% on Bi and 17% on Sb. Under 40 cm⁻¹ the fit can be off by tens of cm⁻¹, and can hide a weak instability. A mode can be low because its atoms are heavy, so these shares needn't show which atom is held most loosely.", "A separate calculation of its harmonic spectrum, by frozen waves, found no imaginary mode at its own wavevectors."]}, "run_times": {"this_property": ["Drawing of randomly displaced supercells: 1 s on 4 vCPUs (AMD EPYC).", "r²SCAN+rVV10 single point, 120 runs: from 8 s (28 atoms, 2×2×2 k-mesh) to 27 s (35 atoms, 12 k-points) on 16 vCPUs, summing to 27 min.", "r²SCAN+rVV10 single point, 32 runs (21 atoms, 12 k-points): 21 to 31 s each on 4 vCPUs (AMD EPYC), summing to 13 min.", "r²SCAN DFPT permittivity and Born charges with their ground state (7 atoms, 100 k-points, 600-point k-mesh for the density and further k-points of its own for the field's response): 56 s on 16 vCPUs (AMD EPYC).", "phono3py and FourPhonon, phonon Boltzmann transport with three-phonon scattering and randomly sampled four-phonon processes, after a fit of force constants to given forces (7 atoms, 1,350 three-phonon q-points): 3.4 min on 16 vCPUs (AMD EPYC).", "Together these used 9.1 vCPU-hours."]}}